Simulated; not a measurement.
{"formula": "MoSeS", "space_group": "P-6m2", "property": "band gap", "method": {"name": "HSE06, without phonons or spin–orbit coupling, but for the values that name the coupling", "program": "dft"}, "caution": "The crystal's structure or ground state is in some doubt; see the notes after the results.", "structure": {"cell": {"a": 3.237, "c": 12.767}, "sites": [["Mo", "1a", 0, 0, 0], ["Mo", "1d", "1/3", "2/3", 0.5], ["Se", "2g", 0, 0, 0.3683], ["S", "2h", "1/3", "2/3", 0.1203]], "relaxed_in": "r²SCAN+rVV10", "starting_structure": "a calculated one from the Materials Project"}, "values": {"band_gap_eV": 0.99, "gap_type": "indirect", "valence_top_at": "Γ", "conduction_bottom_at": "K", "least_direct_gap_eV": 1.1, "least_direct_gap_at": "K", "band_gap_with_spin_orbit_eV": 0.98}, "measured": ["Measured on MoSSe (Janus 1H monolayer, P3m1): optical gap 1.75 eV (monolayer, 77 K, photoluminescence).", "Measured on MoSSe (P3m1): optical gap 1.68 eV (film, 1 layer, photoluminescence)."], "ground_state": {"method": "r²SCAN+rVV10", "program": "dft", "energy_above_hull_meV_per_atom": 13, "band_gap_eV": 0.65, "magnetic_order": "none"}, "notes_on_the_results": {"notes": ["The gap with spin–orbit coupling is HSE06's, less the 0.01 eV that the coupling takes from the gap in r²SCAN on this structure.", "The remaining notes are on the crystal's structure and ground state.", "The crystal's relaxation moved far from the starting structure.", "The crystal's relaxation began in space group Amm2 with 6 atoms in the primitive cell, and ended within 0.03 Å of the higher symmetry of space group P-6m2."], "on_the_method": {"known_error": "In our tests on 27 semiconductors to which it gave under 1 eV, HSE06 missed the measured gap by 0.2 eV on average."}}, "run_times": {"this_property": ["HSE06 single point with band energies (6 atoms, 225 k-points, bands at 3 k-points): 49 s on 16 vCPUs (Intel Xeon).", "HSE06 single point (6 atoms, 225 k-points): 37 s on 16 vCPUs (AMD EPYC).", "r²SCAN single point, 2 runs (6 atoms): 10 s (432 k-points) and 11 s (96 k-points) on 4 vCPUs.", "r²SCAN single point with band energies, 2 runs (6 atoms, 200 k-points): 11 s (bands at 12 k-points) and 35 s (bands at 231 k-points) on 4 vCPUs.", "r²SCAN+SOC single point with band energies (6 atoms, 160 k-points, with a search for the band edges over many further k-points): 16 s on 16 vCPUs (AMD EPYC).", "Together these used 32 vCPU-minutes.", "Of these, the runs added for a study of the band edges with spin–orbit coupling (methods run: r²SCAN, r²SCAN+SOC) used 8.7 vCPU-minutes.", "A calculation may also rest on runs that weren't added for it."]}}